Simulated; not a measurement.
{"formula": "Ra3Gd2MoO9", "space_group": "P-3m1", "property": "relaxed structure and formation energy", "method": {"name": "r²SCAN", "program": "dft", "known_error": "On oxides and halides in our tests, it missed measured formation enthalpies by 0.07 eV per atom and volumes by 1% on average."}, "notes": ["DFT took every step of the relaxation. No distortion of lower symmetry was looked for, except any that an order of spins or orbitals brings, so the crystal may be unstable against one.", "The values with spin–orbit coupling rest on a further run, with no atom moved and the spins started along c. All the others leave it out.", "The hull is built from a list of measured and predicted phases of these elements, in the same method. Most of those were relaxed by a learned potential and then loosely by DFT, which in a few left the potential's cell as it was.", "In our tests the cohesive energies of 22 transition metals missed by 0.4 eV per atom on average, and a compound carries its elements' errors in proportion.", "A label such as Ra1 counts that element's sites, in the structure's order.", "The formation energy is relative to bcc Ra, ferromagnetic hcp Gd, bcc Mo and O₂ molecules.", "Our list of phases has no other structure of this formula, so none was compared.", "Nearly all the compounds of Ra from which the hull is built are copies of like elements' compounds, so a missing competing phase is likelier than usual.", "Radium has no stable isotope, so this crystal is radioactive.", "The gap in r²SCAN is typically 20 to 30% too narrow, by our tests.", "r²SCAN can choose the wrong magnetic order, or give one to a crystal that really has none."], "caution": "Some of these results are doubtful; see the notes after them.", "structure": {"cell": {"a": 6.145, "c": 7.506}, "sites": [["Ra", "1a", 0, 0, 0], ["Ra", "2d", "1/3", "2/3", 0.323], ["Gd", "2d", "1/3", "2/3", 0.8292], ["Mo", "1b", 0, 0, 0.5], ["O", "3e", 0.5, 0, 0], ["O", "6i", 0.1491, 0.8509, 0.647]], "relaxed_in": "r²SCAN", "before_relaxation": {"source": "a guess, made by putting other elements into another crystal's structure, with its cell estimated from like compounds, by learned potentials and a fit to DFT's volumes", "space_group": "P-3m1", "cell": {"a": 6.186, "c": 7.547}, "sites": [["Ra", "1a", 0, 0, 0], ["Ra", "2d", "1/3", "2/3", 0.3165], ["Gd", "2d", "1/3", "2/3", 0.8265], ["Mo", "1b", 0, 0, 0.5], ["O", "3e", 0.5, 0, 0], ["O", "6i", 0.1498, 0.8502, 0.6484]]}}, "values": {"formation_energy_eV_per_atom": -3.07, "energy_above_hull_meV_per_atom": 0, "cohesive_energy_eV_per_atom": 5.98, "band_gap_eV": 2.0, "gap_is_direct": false, "least_direct_gap_eV": 2.04, "density_g_per_cm3": 8.34, "volume_Å3_per_atom": 16.37, "magnetic_order": "ferromagnetic", "kind_of_order_is_decided_in_this_method": false, "net_moment_μB_per_formula_unit": 14.0, "formation_energy_with_spin_orbit_eV_per_atom": -3.068, "band_gap_with_spin_orbit_eV": 1.97, "dimensions_of_bonding": 3, "is_polar": false, "nearest_neighbours_Å": {"Mo–O": 1.93, "Gd–O": 2.19, "Ra–O": 3.0}, "neighbours": {"Ra1": "12 O (6 at 3.07 and 6 at 3.09 Å) [RaO₁₂ cuboctahedron]", "Ra2": "12 O (3 at 3.00, 6 at 3.09 and 3 at 3.12 Å) [RaO₁₂ cuboctahedron]", "Gd": "6 O (3 at 2.19 and 3 at 2.39 Å) [GdO₆ octahedron]", "Mo": "6 O at 1.93 Å [MoO₆ octahedron]", "O1": "2 Gd at 2.19 Å (180° apart) and 4 Ra (2 at 3.00 and 2 at 3.07 Å)", "O2": "1 Mo at 1.93 Å, 1 Gd at 2.39 Å and 4 Ra (3 at 3.09 and 1 at 3.12 Å)"}, "shortest_distances_of_other_pairs_Å": {"Ra–Gd": 3.71, "Ra–Mo": 3.75}, "lowest_mixture_of_other_formulas": [{"formula": "Ra3Gd4O9", "space_group": "R3", "share_of_atoms": 0.533, "formation_energy_eV_per_atom": -3.298, "structure_is_by_analogy": true}, {"formula": "Ra3Mo2O9", "space_group": "R-3c", "share_of_atoms": 0.467, "formation_energy_eV_per_atom": -2.732, "structure_is_by_analogy": true}], "energy_above_that_mixture_meV_per_atom": -36}, "notes_on_the_results": {"notes": ["The lowest orders that were compared lie within 1 meV per magnetic atom of each other, so in this method the crystal would order only below about 10 K, if at all, unless other pairs of spins couple more strongly.", "Through its 12 O, Ra1 shares faces with 6 Ra, 6 Gd and 2 Mo, and corners with 12 Ra. Through its 12 O, Ra2 shares faces with 6 Ra, 5 Gd and 3 Mo, and corners with 12 Ra. Through its 6 O, Gd shares faces with 8 Ra, and corners with 3 Gd (Gd–O–Gd 180°) and 3 Mo. Through its 6 O, Mo shares faces with 8 Ra, and corners with 6 Gd.", "The relaxed crystal is itself among the listed phases, one built by analogy with a form of Ba₃Lu₂MoO₉.", "The magnetic order is undecided, since the lowest states are too close to rank with confidence.", "The gap depends on the order: in r²SCAN and on the same k-points, another state, with opposed spins and no net moment, has a gap that is 0.28 eV wider.", "The band gap is indirect, from Γ to L. Both edges of the gap belong to the majority spin. The least direct gap within one spin lies at Γ."]}, "run_times": {"relaxation_and_ground_state": ["r²SCAN single point, 8 runs (spin-polarised): from 25 s (15 atoms, 36 k-points, light settings) to 78 s (15 atoms, 144 k-points) on 4 vCPUs (AMD EPYC), summing to 5.7 min.", "r²SCAN single point, 4 runs (30 atoms, spin-polarised, light settings): from 14 s (18 k-points) to 40 s (24 k-points) on 16 vCPUs, summing to 1.7 min.", "r²SCAN relaxation (15 atoms, 36 k-points, spin-polarised, 8 steps): 66 s on 16 vCPUs (Intel Xeon).", "r²SCAN single point with band energies, 2 runs (15 atoms, 144 k-points, spin-polarised): 38 s (bands at 9 k-points) and 41 s (bands at 38 k-points) on 16 vCPUs (Intel Xeon).", "r²SCAN single point with band energies (15 atoms, 36 k-points, bands at 8 k-points, spin-polarised): 27 s on 4 vCPUs (AMD EPYC).", "r²SCAN+SOC single point with band energies (15 atoms, 36 k-points, bands at 8 k-points): 50 s on 16 vCPUs (AMD EPYC).", "Together these used 1.7 vCPU-hours."]}}